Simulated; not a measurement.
{"fragment": "CCHCH(C)O", "formula": "C4H2O", "face": "Ru(0001)", "about": "Part of a network of reactions for the thermal atomic layer deposition of Ru on itself. The slab was cut from the crystal at rev-vdW-DF2's lattice (a = 2.711, c = 4.276 Å), and is 6.4 Å thick, with its lowest 50% of atoms held. In rev-vdW-DF2's tests of this slab with Cl, CO and an adatom, a finer k-mesh than the energies' moved an energy of adsorption by up to 0.01 eV (0.5%), a wider cell (where the site was the same) by 0.01 eV (0.6%), and more held layers by 0.07 eV (3.3%), where the percentages are of those energies' mean size.", "method": "Plane-wave PAW DFT. rev-vdW-DF2 made the structures and vibrations, from starts that learned potentials proposed, and r²SCAN+rVV10, optB88-vdW and RPBE are single points on those structures. optB88-vdW is close kin to rev-vdW-DF2, so their agreement shows little, and RPBE has no dispersion, so it binds large fragments too weakly. A star marks what is adsorbed. Each fragment is alone in its cell on a clean face, where a film that grows is crowded and rough. Energies are electronic, with no zero-point energy unless they say so. The slab is Ru64, with its lowest 32 atoms held, in a cell of 1.02 nm² by 22.5 Å, with a dipole correction. Its k-mesh is 2×2 shifted for structures and 3×3 shifted for energies, which are extrapolated from a Gaussian smearing of 0.2 eV. Each energy had a search for lower electronic states. rev-vdW-DF2's also tested for a magnet, and the other methods have spin only where it found one. Free molecules and solids were relaxed in rev-vdW-DF2 too, in cells and meshes of their own, and each method has one cutoff for them and the slab. Atoms count as bonded within 1.22 times the sum of their covalent radii plus 0.1 Å, and hollows of different stacking aren't told apart. Wavenumbers are with the slab held still, so by the reduced mass the stretch of a bond to one of its atoms is too low, by up to about half where that atom is much the lighter.", "search": "The learned potential PET-MAD relaxed 112 starts, which were made by docking it at random sites. It then tried 96 changes to the lowest. Another learned potential relaxed 144 more starts. DFT relaxed 4 of the proposed structures.", "known_errors": ["Against 9 binding energies of H, O and small molecules on Ru, Rh and Ir, derived from measurements, the mean absolute error was 0.33 eV (29% of the mean size) in rev-vdW-DF2, 0.49 (43%) in r²SCAN+rVV10, 0.33 (29%) in optB88-vdW and 0.29 (25%) in RPBE. In rev-vdW-DF2, all of them were too strong. RPBE's error is mostly that of NH₃ and two alkanes, which it binds too weakly or not at all. In rev-vdW-DF2, 7 differences between them of over 0.2 eV (0.61 on average) were 25% off, and 100% had the right sign. So rev-vdW-DF2 missed our pass mark (0.2 eV and 25%, with differences under 50% off and 85% right in sign). Trends between faces are barely tested. No measured case had a halogen, a precursor or a large ligand, or was on Mo or a compound.", "A random 75 early fragments were searched again, about three times as hard and from another seed. In rev-vdW-DF2 that found a state over 0.1 eV lower (3% of a mean formation energy) in 6 of them, by at most 0.8 eV. The larger ones among them had had about 50 to 65 starts on PET-MAD, where later ones have 112."], "first_starts_that_became_something_else_on_PET-MAD": {"CCHC(C)O* + H*": 10, "CCHCHO* + C*": 5, "CCHO* + CHC*": 4, "cyclo[CCCH(O)CH]*": 3, "others": 10}, "formation_energy_eV": {"reaction": "4 CH4(g) + H2O(g) → CCHCH(C)O* + 8 H2(g)", "rev-vdW-DF2": 4.49, "r²SCAN+rVV10": 4.91, "optB88-vdW": 4.62, "RPBE": 6.35, "range": "1.86 eV, 37% of their mean size (0.42 eV without RPBE)", "signs": "agree"}, "in_rev-vdW-DF2": {"bonded": "C to 3 Ru (×2); C to 1 Ru; O to 2 Ru", "bonds_to_the_slab_Å": {"C1–Ru(s)": [1.95, 2.02, 2.15], "C2–Ru(s)": [2.27], "C6–Ru(s)": [1.95, 2.03, 2.09], "O7–Ru(s)": [2.12, 2.22]}, "own_bonds_Å": {"C1–C2": 1.41, "C2–H3": 1.09, "C2–C4": 1.51, "C4–H5": 1.1, "C4–C6": 1.51, "C4–O7": 1.47}, "bader_charge_e": -1.38, "bader_charges_e": {"C1": -0.46, "C2": -0.09, "H3": 0.08, "C4": 0.45, "H5": 0.06, "C6": -0.52, "O7": -0.89}, "work_function_eV": {"clean": 5.3, "with_it": 4.86}, "d_band_centre_of_the_bonded_atoms_when_clean_eV": -1.46, "largest_move_of_a_slab_atom_Å": 0.21, "wavenumbers_cm-1": "227 239 288 374 397 434 461 483 536 626 702 777 806 932 1037 1146 1153 1196 1332 2959 3065", "poses_and_their_eV_above_it_on_the_structures_mesh": [["C to 3 Ru (×2); C to 1 Ru; O to 2 Ru", 0.0], ["C to 3 Ru (×2); C to 1 Ru; O to 1 Ru", 0.07]], "structure_Å": "C1 0.00 0.00 1.31; C2 -0.99 -0.38 2.23; H3 -0.89 -1.23 2.91; C4 -2.15 0.59 2.36; H5 -2.59 0.73 3.36; C6 -3.02 0.06 1.24; O7 -1.74 1.89 1.80; Ru(s) 1.24 -0.83 0.06; Ru(s) -0.23 1.67 0.19; Ru(s) -1.54 -0.85 0.07; Ru(s) -4.35 -0.81 0.10; Ru(s) -2.94 1.71 0.06"}, "run_times": ["a search for a fragment's poses with the learned potential PET-MAD (71 atoms): 309 s on 16 vCPUs (AMD EPYC).", "relaxations with a learned potential, and not DFT (71 atoms): 23 s on one shared H100.", "rev-vdW-DF2 relaxation of a slab, 5 runs (64 to 71 atoms): 29 to 70 s each on 16 vCPUs (AMD EPYC).", "rev-vdW-DF2 single point on a slab, with a search for lower electronic states, 4 runs (64 to 71 atoms): 16 to 310 s each on 16 vCPUs (AMD EPYC).", "r²SCAN+rVV10 single point on a slab, with a search for lower electronic states, 2 runs (64 to 71 atoms): 130 to 158 s each on 16 vCPUs (AMD EPYC).", "optB88-vdW single point on a slab, with a search for lower electronic states, 2 runs (64 to 71 atoms): 32 to 43 s each on 16 vCPUs (AMD EPYC).", "RPBE single point on a slab, with a search for lower electronic states, 2 runs (64 to 71 atoms): 24 to 32 s each on 16 vCPUs (AMD EPYC).", "rev-vdW-DF2 force constants of an adsorbate by finite differences in the DFT code, 2 runs (71 atoms): 238 to 299 s each on 16 vCPUs (AMD EPYC)."]}